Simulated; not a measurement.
{"formula": "C13H12O3", "space_group": "P2_1", "property": "electric field gradients and quadrupole couplings", "method": {"name": "r²SCAN+rVV10", "program": "dft", "known_error": "In our tests on 74 crystals, 83 quadrupole couplings of various elements lay typically 10% from the measured ones, and within 25% four times in five, though small ones can be far off."}, "notes": ["The gradients are for atoms at rest. Vzz is the tensor's principal value of largest size. A coupling is the size of eQVzz/h, for the isotope's tabulated quadrupole moment Q (Stone, IAEA, INDC(NDS)-0833, 2021). A site's number counts its element's sites in the structure's order.", "Our tests had no ²H. Where water or a CH₃, NH₃ or NH₄ group turns, a measured coupling is an average, and can be far smaller.", "The remaining notes are on the crystal's structure and ground state.", "In a crystal of molecules, the gap in r²SCAN+rVV10 was typically 35 to 45% narrower than by G₀W₀ in our tests."], "caution": "Some of these results are doubtful; see the notes after them.", "values": {"sites": {"C1": {"Vzz_1e21_V_per_m2": 2.9, "asymmetry": 0.46}, "C2": {"Vzz_1e21_V_per_m2": 2.25, "asymmetry": 0.76}, "C3": {"Vzz_1e21_V_per_m2": 2.14, "asymmetry": 0.92}, "C4": {"Vzz_1e21_V_per_m2": 2.8, "asymmetry": 0.33}, "C5": {"Vzz_1e21_V_per_m2": 2.75, "asymmetry": 0.23}, "C6": {"Vzz_1e21_V_per_m2": -3.49, "asymmetry": 0.96}, "C7": {"Vzz_1e21_V_per_m2": 4.49, "asymmetry": 0.26}, "C8": {"Vzz_1e21_V_per_m2": 2.91, "asymmetry": 0.16}, "C9": {"Vzz_1e21_V_per_m2": 3.07, "asymmetry": 0.1}, "C10": {"Vzz_1e21_V_per_m2": 4.83, "asymmetry": 0.1}, "C11": {"Vzz_1e21_V_per_m2": 3.16, "asymmetry": 0.04}, "C12": {"Vzz_1e21_V_per_m2": 3.07, "asymmetry": 0.37}, "C13": {"Vzz_1e21_V_per_m2": 3.19, "asymmetry": 0.03}, "H1": {"Vzz_1e21_V_per_m2": 2.83, "asymmetry": 0.08, "isotope": "2H", "quadrupole_coupling_size_MHz": 0.195, "highest_NQR_line_MHz": 0.15}, "H2": {"Vzz_1e21_V_per_m2": 2.8, "asymmetry": 0.07, "isotope": "2H", "quadrupole_coupling_size_MHz": 0.194, "highest_NQR_line_MHz": 0.149}, "H3": {"Vzz_1e21_V_per_m2": 2.83, "asymmetry": 0.07, "isotope": "2H", "quadrupole_coupling_size_MHz": 0.196, "highest_NQR_line_MHz": 0.15}, "H4": {"Vzz_1e21_V_per_m2": 2.89, "asymmetry": 0.07, "isotope": "2H", "quadrupole_coupling_size_MHz": 0.2, "highest_NQR_line_MHz": 0.153}, "H5": {"Vzz_1e21_V_per_m2": 2.87, "asymmetry": 0.05, "isotope": "2H", "quadrupole_coupling_size_MHz": 0.199, "highest_NQR_line_MHz": 0.151}, "H6": {"Vzz_1e21_V_per_m2": 2.86, "asymmetry": 0.03, "isotope": "2H", "quadrupole_coupling_size_MHz": 0.197, "highest_NQR_line_MHz": 0.15}, "H7": {"Vzz_1e21_V_per_m2": 3.25, "asymmetry": 0.19, "isotope": "2H", "quadrupole_coupling_size_MHz": 0.225, "highest_NQR_line_MHz": 0.179}, "H8": {"Vzz_1e21_V_per_m2": 2.88, "asymmetry": 0.02, "isotope": "2H", "quadrupole_coupling_size_MHz": 0.199, "highest_NQR_line_MHz": 0.15}, "H9": {"Vzz_1e21_V_per_m2": 2.84, "asymmetry": 0.04, "isotope": "2H", "quadrupole_coupling_size_MHz": 0.197, "highest_NQR_line_MHz": 0.149}, "H10": {"Vzz_1e21_V_per_m2": 2.57, "asymmetry": 0.05, "isotope": "2H", "quadrupole_coupling_size_MHz": 0.177, "highest_NQR_line_MHz": 0.135}, "H11": {"Vzz_1e21_V_per_m2": 2.57, "asymmetry": 0.06, "isotope": "2H", "quadrupole_coupling_size_MHz": 0.178, "highest_NQR_line_MHz": 0.136}, "H12": {"Vzz_1e21_V_per_m2": 2.87, "asymmetry": 0.06, "isotope": "2H", "quadrupole_coupling_size_MHz": 0.198, "highest_NQR_line_MHz": 0.152}, "O1": {"Vzz_1e21_V_per_m2": -13.7, "asymmetry": 0.23, "Vzz_axis": "at 89° to its shortest bond (to C)", "isotope": "17O", "quadrupole_coupling_size_MHz": 8.45, "highest_NQR_line_MHz": 2.51}, "O2": {"Vzz_1e21_V_per_m2": 16.3, "asymmetry": 0.98, "isotope": "17O", "quadrupole_coupling_size_MHz": 10.1, "highest_NQR_line_MHz": 2.68}, "O3": {"Vzz_1e21_V_per_m2": 15.4, "asymmetry": 0.53, "Vzz_axis": "at 32° to its shortest bond (to C)", "isotope": "17O", "quadrupole_coupling_size_MHz": 9.51, "highest_NQR_line_MHz": 2.72}}}, "structure": {"cell": {"a": 6.455, "b": 10.899, "c": 7.872, "beta": 110.5}, "sites": [["C", "2a", 0.0196, 0, 0.0625], ["C", "2a", 0.1641, 0.9975, 0.2323], ["C", "2a", 0.1791, 0.3895, 0.5025], ["C", "2a", 0.2015, 0.5538, 0.9914], ["C", "2a", 0.2474, 0.6536, 0.898], ["C", "2a", 0.2498, 0.5174, 0.5224], ["C", "2a", 0.3278, 0.2987, 0.5409], ["C", "2a", 0.3732, 0.5067, 0.1408], ["C", "2a", 0.3704, 0.1525, 0.905], ["C", "2a", 0.3918, 0.9478, 0.2822], ["C", "2a", 0.4145, 0.0546, 0.8091], ["C", "2a", 0.4287, 0.8248, 0.3799], ["C", "2a", 0.4593, 0.702, 0.9488], ["H", "2a", 0.0025, 0.3741, 0.4436], ["H", "2a", 0.0659, 0.9593, 0.9546], ["H", "2a", 0.1193, 0.0327, 0.3439], ["H", "2a", 0.1148, 0.6936, 0.7854], ["H", "2a", 0.2046, 0.1901, 0.8644], ["H", "2a", 0.2772, 0.2042, 0.5088], ["H", "2a", 0.2638, 0.7433, 0.511], ["H", "2a", 0.2839, 0.0159, 0.6942], ["H", "2a", 0.3408, 0.4306, 0.2166], ["H", "2a", 0.3478, 0.7553, 0.2773], ["H", "2a", 0.439, 0.9379, 0.162], ["H", "2a", 0.4908, 0.7781, 0.8728], ["O", "2a", 0.1227, 0.603, 0.4585], ["O", "2a", 0.3385, 0.823, 0.5205], ["O", "2a", 0.4641, 0.5426, 0.604]], "relaxed_in": "r²SCAN+rVV10", "starting_structure": "a measured one from the Crystallography Open Database"}, "ground_state": {"method": "r²SCAN+rVV10", "program": "dft", "energy_above_hull_meV_per_atom": 227, "magnetic_order": "none"}, "notes_on_the_results": {"notes": ["By Löwdin's projections, O1's p orbital along the axis of Vzz holds 1.80 electrons, and the two across it 1.48 each on average; O2's p orbital along the axis of Vzz holds 1.32 electrons, and the two across it 1.79 each on average; O3's p orbital along the axis of Vzz holds 1.27 electrons, and the two across it 1.71 each on average. These counts move charge from anions to cations, so they compare only between sites with like neighbours, and to about 0.03 electron. In our tests such counts followed large changes of a gradient, but not always those of about 10%.", "Where the asymmetry is near 1, Vzz's sign and axis say little."]}, "run_times": {"this_property": ["r²SCAN+rVV10 single point with electric field gradients (56 atoms, 90 k-points): 25 s on 16 vCPUs (AMD EPYC).", "r²SCAN+rVV10 single point (56 atoms, 90 k-points): 38 s on 16 vCPUs (AMD EPYC).", "Together these used 17 vCPU-minutes."]}}